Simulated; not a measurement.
{"formula": "Ba3CeRe2N8", "space_group": "P-3m1", "property": "band gap", "method": {"name": "HSE06, without phonons or spin–orbit coupling, but for the values that name the coupling", "program": "dft", "known_error": "In our three tests on gaps that end in an empty f level, HSE06 without spin–orbit coupling lay 0 to 1.1 eV above the measured optical gap."}, "notes": ["The change that spin–orbit coupling makes to the gap is from HSE06 made self-consistent with it."], "values": {"band_gap_eV": 2.33, "gap_type": "indirect", "valence_top_at": "M", "conduction_bottom_at": "A", "least_direct_gap_eV": 2.41, "least_direct_gap_at": "A", "band_gap_with_spin_orbit_eV": 2.21, "least_direct_gap_with_spin_orbit_eV": 2.29}, "structure": {"cell": {"a": 6.118, "c": 7.782}, "sites": [["Ba", "1a", 0, 0, 0], ["Ba", "2d", "1/3", "2/3", 0.3297], ["Ce", "1b", 0, 0, 0.5], ["Re", "2d", "1/3", "2/3", 0.7736], ["N", "2d", "1/3", "2/3", 0.9986], ["N", "6i", 0.172, 0.828, 0.6889]], "relaxed_in": "r²SCAN", "starting_structure": "a calculated one from the Alexandria database"}, "ground_state": {"method": "r²SCAN", "program": "dft", "energy_above_hull_meV_per_atom": 0, "band_gap_eV": 1.47, "band_gap_with_spin_orbit_eV": 1.36, "magnetic_order": "none"}, "run_times": {"this_property": ["HSE06 single point (14 atoms, 72 k-points): 58 s on 16 vCPUs (Intel Xeon).", "HSE06 single point with band energies (14 atoms, 18 k-points, bands at 1 k-point): 29 s on 16 vCPUs (Intel Xeon).", "HSE06+SOC single point with band energies (14 atoms, 18 k-points, bands at 1 k-point): 85 s on 16 vCPUs (AMD EPYC).", "Together these used 46 vCPU-minutes."]}}